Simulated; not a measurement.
{"formula": "CrNi", "space_group": "P4/mmm", "property": "optical response and colour of a metal", "method": {"name": "r²SCAN", "program": "dft", "known_error": "In our tests on 21 metals, its reflectance near 633 nm missed the measured one by 4 percentage points in the median, but by 19 to 28 in copper, TiN and AuAl₂, and in an earlier test by 38 in VN."}, "notes": ["The spectrum is that of independent particles, without local fields or spin–orbit coupling. The free electrons' damping isn't calculated, but taken as 0.1 eV. The transitions between bands are smeared by 0.1 eV, and their lifetimes, which would smooth peaks and dips, are left out.", "A reflectance is a flat surface's at normal incidence, and the colour is that of its mirror reflection in daylight. They and ε are means over polarisations. The film is free-standing and has that mean ε, and the sunlight is AM1.5G. The sphere is far smaller than the wavelength, and a value for a range is a mean over photon energy.", "These are the figures of the magnetic order that is given, and can change much with that order. The plasma energy and colour can be far off if the moments are false.", "The lowest plasmon is taken as the first energy at which ε₁ rises through zero with an ε₂ under 2, or under 5 if that zero is sharp. The strongest peak of energy loss can lie far higher. Over 8 eV ε₁ often grazes zero, so the plasmon can be many eV wide, and another zero could have counted. Its energy hasn't been tested against measurement.", "The remaining notes are on the crystal's structure and ground state.", "r²SCAN puts the magnetic metals Cr, Fe and Co too low in energy beside many of their compounds, so one that has been made can seem unstable, most of all where that element is among its competing phases.", "r²SCAN can give a metal moments that are too large, or that the real one lacks, and can choose the wrong order.", "r²SCAN's large moments on Cr made several metals' volumes over 5% too large in our tests."], "structure": {"cell": {"a": 2.515, "c": 3.683}, "sites": [["Cr", "1a", 0, 0, 0], ["Ni", "1d", 0.5, 0.5, 0.5]], "relaxed_in": "r²SCAN", "starting_structure": "a calculated one from the Open Quantum Materials Database"}, "values": {"unscreened_plasma_energy_of_free_electrons_eV": 4.16, "least_unscreened_plasma_energy_over_polarisations_eV": 3.72, "polarisation_of_plasmon_and_onset": "along c", "lowest_plasmon_eV": 10.92, "interband_onset_eV": null, "reflectance_percent": {"450 nm": 66, "550 nm": 64, "633 nm": 57, "650 nm": 56}, "permittivity_at_633_nm": {"ε1": 16, "ε2": 34}, "interband_ε2": {"0.5 eV": 50, "0.75 eV": 44, "1 eV": 40, "1.25 eV": 39, "1.5 eV": 24, "2 eV": 35, "3 eV": 22, "5 eV": 7.8}, "colour_CIELAB": {"L*": 83, "a*": -3, "b*": -2, "C*": 4}, "sunlight_absorbed_by_an_opaque_piece_percent": 39, "daylight_through_a_10_nm_film_percent": 10, "width_of_hyperbolic_range_eV": 0.0, "absorption_of_a_small_sphere_in_water_um2_per_um3": {"400 to 700 nm": 8.1, "700 to 1350 nm": 4.2}, "mean_interband_ε2_from_800_to_2500_nm": 39}, "ground_state": {"method": "r²SCAN", "program": "dft", "energy_above_hull_meV_per_atom": 3, "magnetic_order": "ferrimagnetic"}, "notes_on_the_results": {"notes": ["The free electrons' plasma energy is 4.16 eV (3.7 across c and 4.9 along c). The plasmon is given for light polarised along c, where the crystal conducts best. That polarisation's ε₁ first rises through zero at 1.12 eV, but with an ε₂ of 34 that is too damped to count as a plasmon. The lowest zero that is sharp, or has little loss, is the plasmon at 10.92 eV.", "Up to 8 eV, the mean ε₂ of the transitions between bands has a local peak of 42 at 2.2 eV. For light polarised along c, the ε₂ of the transitions between bands is already over 1 at 0.3 eV, the lowest energy that is looked at, so no onset is given. A clear window, in which it stays under 1 just above the plasmon, is looked for only where the plasmon lies under 5 eV.", "At 633 nm, depending on the polarisation, it reflects 59% across c and 54% along c, a contrast of 5 points.", "Between 0.5 and 5 eV, a small sphere of it in water absorbs with its most prominent peak at 1.52 eV, where its cross-section for each volume is 5.8 μm² per μm³ and ε is −0.60 + 25i for the polarisation that absorbs most. By 5 eV that cross-section has risen further, to 60. The sphere's plasmon needs ε₁ near −3.5 and a small ε₂.", "From 0.54 eV to 1.11 eV, ε₁ is negative for one polarisation and positive for another, and that is the widest of several such stretches. But to count as hyperbolic it has to be larger in size than ε₂ in both, and no such range is 0.05 eV wide. Within that stretch it comes nearest at 0.89 eV, where ε is 12 + 46i across c and −11 + 40i along c."]}, "run_times": {"this_property": ["r²SCAN single point with independent-particle optics (4 atoms, 4,394 k-points, 36 empty bands, k·p interpolation between the k-points, spin-polarised): 9.9 min on 4 vCPUs (AMD EPYC)."]}}